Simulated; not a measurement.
{"formula": "Pt3In2Ge", "space_group": "Cmcm", "property": "relaxed structure and formation energy", "method": {"name": "r²SCAN", "program": "our DFT code", "known_error": "On alloys and other crystals with few anions or none in our tests, it missed measured formation enthalpies by 0.05 eV per atom and volumes by 1.5% on average. Its competing phases and elements may have used any of our builds. Put on one zero, their energies agreed within 0.13 meV per atom in nine of ten, but about one magnetic run in fifty ended in another state."}, "notes": ["A learned potential took the relaxation's first steps, and DFT finished it. No distortion of lower symmetry was looked for, except any that an order of spins or orbitals brings, so the crystal may be unstable against one.", "The values with spin–orbit coupling rest on a further run, with no atom moved. All the others leave it out. In our tests on six compounds, our DFT code and VASP differed by 0.01 eV per atom on average in the coupling's effect on the formation energy.", "The hull is built from a list of measured and predicted phases of these elements, in the same method. Most of those were relaxed by a learned potential and then loosely by DFT, which in a few left the potential's cell as it was.", "In our tests the cohesive energies of 22 transition metals missed by 0.4 eV per atom on average, and a compound carries its elements' errors in proportion.", "The states at the Fermi level are averaged over about 0.1 eV.", "A label such as Pt1 counts that element's sites, in the structure's order.", "The formation energy is relative to fcc Pt, tetragonal In and diamond Ge.", "Our list of phases has no other structure of this formula, so none was compared."], "structure": {"cell": {"a": 11.895, "b": 6.904, "c": 5.531}, "sites": [["Pt", "4a", 0, 0, 0], ["Pt", "8e", 0.3613, 0, 0], ["In", "8g", 0.1803, 0.1588, 0.25], ["Ge", "4c", 0, 0.6932, 0.25]], "relaxed_in": "r²SCAN", "before_relaxation": {"source": "a guess, made by putting other elements into another crystal's structure, and relaxing or resizing it with learned potentials", "space_group": "Cmcm", "cell": {"a": 11.909, "b": 6.943, "c": 5.514}, "sites": [["Pt", "4a", 0, 0, 0], ["Pt", "8e", 0.3609, 0, 0], ["In", "8g", 0.1791, 0.1589, 0.25], ["Ge", "4c", 0, 0.6927, 0.25]]}}, "values": {"formation_energy_eV_per_atom": -0.612, "energy_above_hull_meV_per_atom": 0, "cohesive_energy_eV_per_atom": 4.9, "band_gap_eV": 0.0, "states_at_fermi_level_per_eV_per_atom": 0.32, "unenhanced_sommerfeld_coefficient_mJ_per_K2_per_mol_of_atoms": 0.75, "density_g_per_cm3": 12.98, "volume_Å3_per_atom": 18.93, "magnetic_order": "none", "formation_energy_with_spin_orbit_eV_per_atom": -0.577, "band_gap_with_spin_orbit_eV": 0.0, "states_at_fermi_level_with_spin_orbit_per_eV_per_atom": 0.33, "dimensions_of_bonding": 3, "is_polar": false, "nearest_neighbours_Å": {"Pt–Ge": 2.53, "Pt–In": 2.78}, "neighbours": {"Pt1": "2 Ge at 2.53 Å, 2 Pt at 2.77 Å and 4 In at 2.78 Å", "Pt2": "2 Ge at 2.53 Å, 2 Pt at 2.77 Å and 4 In at 2.78 Å", "In": "6 Pt at 2.78 Å and 4 In (2 at 3.46 and 2 at 3.53 Å)", "Ge": "6 Pt at 2.53 Å [distorted trigonal prism]"}, "shortest_distances_of_other_pairs_Å": {"In–Ge": 3.65, "Ge–Ge": 3.84}, "lowest_mixture_of_other_formulas": [{"formula": "Pt2InGe", "space_group": "P2_1/m", "share_of_atoms": 0.667, "formation_energy_eV_per_atom": -0.575, "structure_is_from": "Alexandria"}, {"formula": "PtIn", "space_group": "P6_3/mmc", "share_of_atoms": 0.333, "formation_energy_eV_per_atom": -0.626, "structure_is_from": "OQMD"}], "energy_above_that_mixture_meV_per_atom": -20}, "notes_on_the_results": {"notes": ["The relaxed crystal is itself among the listed phases, one built by analogy with a form of Pt₃In₂Sb.", "No lower state came from starting with parallel spins."]}, "run_times": {"relaxation_and_ground_state": ["The learned potential PET-MAD, first guess at the structure, which DFT may not use (12 atoms): 15 s on 4 vCPUs (Intel Xeon).", "Our DFT code, r²SCAN single point, 4 runs (12 atoms): from 12 s (175 k-points, light settings) to 21 s (175 k-points, spin-polarised, light settings) on 4 vCPUs (AMD EPYC), summing to 72 s.", "Our DFT code, r²SCAN single point (12 atoms, 441 k-points): 12 s on 16 vCPUs (AMD EPYC).", "Our DFT code, r²SCAN relaxation (12 atoms, 160 k-points, 6 steps): 13 s on 16 vCPUs (AMD EPYC).", "Our DFT code, r²SCAN single point with band energies (12 atoms, 192 k-points, bands at 185 k-points): 23 s on 16 vCPUs (AMD EPYC).", "Our DFT code, r²SCAN single point with density of states (12 atoms, 90 k-points, 720-point k-mesh for the density of states): 11 s on 16 vCPUs (AMD EPYC).", "Our DFT code, r²SCAN+SOC single point with density of states (12 atoms, 90 k-points, 720-point k-mesh for the density of states): 40 s on 16 vCPUs (AMD EPYC).", "Together these used 32 vCPU-minutes."]}}